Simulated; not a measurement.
{"formula": "Ca3Si8P14", "space_group": "P2_1/c", "property": "relaxed structure and formation energy", "method": {"name": "r²SCAN", "program": "dft", "known_error": "On compounds other than oxides and halides in our tests, it missed measured formation enthalpies by 0.06 eV per atom and volumes by 1.6% on average. Its competing phases and elements may have used any of our builds. Put on one zero, their energies agreed within 0.13 meV per atom in nine of ten, but about one magnetic run in fifty ended in another state."}, "notes": ["A learned potential took the relaxation's first steps, and DFT finished it. No distortion of lower symmetry was looked for, except any that an order of spins or orbitals brings, so the crystal may be unstable against one.", "The hull is built from a list of measured and predicted phases of these elements, in the same method. Most of those were relaxed by a learned potential and then loosely by DFT, which in a few left the potential's cell as it was.", "A label such as Ca1 counts that element's sites, in the structure's order.", "The formation energy is relative to fcc Ca, diamond Si and black P (measured enthalpies usually start from red P or else from white P, which lies higher).", "Our list of phases has no other structure of this formula, so none was compared.", "The gap in r²SCAN is typically 20 to 30% too narrow, by our tests."], "structure": {"cell": {"a": 12.176, "b": 13.566, "c": 6.248, "beta": 90.85}, "sites": [["Ca", "2a", 0, 0, 0], ["Ca", "4e", 0.3322, 0.1542, 0.8254], ["Si", "4e", 0.0834, 0.1872, 0.4632], ["Si", "4e", 0.111, 0.6859, 0.0417], ["Si", "4e", 0.3476, 0.5467, 0.8833], ["Si", "4e", 0.3499, 0.6879, 0.3829], ["P", "4e", 0.141, 0.0537, 0.6422], ["P", "4e", 0.1458, 0.1786, 0.129], ["P", "4e", 0.1628, 0.5471, 0.8732], ["P", "4e", 0.167, 0.6736, 0.3871], ["P", "4e", 0.4088, 0.1031, 0.2876], ["P", "4e", 0.4174, 0.5535, 0.2241], ["P", "4e", 0.4244, 0.6795, 0.7165]], "relaxed_in": "r²SCAN", "before_relaxation": {"source": "a calculated one from the Materials Project", "space_group": "P2_1/c", "cell": {"a": 12.217, "b": 13.533, "c": 6.258, "beta": 90.96}, "sites": [["Ca", "2a", 0, 0, 0], ["Ca", "4e", 0.3325, 0.1565, 0.8216], ["Si", "4e", 0.0838, 0.1871, 0.4634], ["Si", "4e", 0.1111, 0.686, 0.0422], ["Si", "4e", 0.3471, 0.5458, 0.8825], ["Si", "4e", 0.3498, 0.6877, 0.3831], ["P", "4e", 0.1413, 0.0527, 0.6425], ["P", "4e", 0.1468, 0.1773, 0.1283], ["P", "4e", 0.1617, 0.5471, 0.8708], ["P", "4e", 0.1665, 0.6716, 0.3894], ["P", "4e", 0.4087, 0.1056, 0.2883], ["P", "4e", 0.4183, 0.5526, 0.2245], ["P", "4e", 0.4253, 0.6791, 0.7171]]}}, "values": {"formation_energy_eV_per_atom": -0.489, "energy_above_hull_meV_per_atom": 0, "cohesive_energy_eV_per_atom": 4.13, "band_gap_eV": 1.12, "gap_is_direct": false, "least_direct_gap_eV": 1.52, "density_g_per_cm3": 2.51, "volume_Å3_per_atom": 20.64, "magnetic_order": "none", "dimensions_of_bonding": 3, "is_polar": false, "nearest_neighbours_Å": {"P–P": 2.19, "Si–P": 2.22, "Ca–P": 2.92}, "neighbours": {"Ca1": "8 P (2 at 2.93, 4 at 3.10 and 2 at 3.20 Å) [CaP₈ cube]", "Ca2": "8 P at 2.92 to 3.57 Å", "Si1 and Si2": "3 P at 2.22 to 2.26 Å and 1 Si at 2.37 Å [SiP₃, with angles of 108 to 115°]", "Si3 and Si4": "4 P at 2.24 to 2.29 Å [SiP₄ tetrahedron, angles 99 to 119°]", "P1": "1 P at 2.19 Å, 1 Si at 2.24 Å (P–P–Si 99°) and 2 Ca at 2.92 and 2.93 Å", "P2": "2 Si at 2.22 and 2.24 Å (106° apart) and 3 Ca (1 at 3.00, 1 at 3.10 and 1 at 3.42 Å)", "P3 and P6": "1 P at 2.19 to 2.22 Å, 2 Si at 2.24 to 2.28 Å and 1 Ca at 3.07 to 3.10 Å", "P4": "3 Si (1 at 2.24, 1 at 2.25 and 1 at 2.26 Å) and 1 Ca at 3.20 Å", "P5": "1 P at 2.22 Å, 1 Si at 2.25 Å (P–P–Si 93°) and 3 Ca (1 at 3.10, 1 at 3.43 and 1 at 3.57 Å)", "P7": "3 Si (1 at 2.26, 1 at 2.27 and 1 at 2.29 Å) and 1 Ca at 3.00 Å"}, "shortest_distances_of_other_pairs_Å": {"Ca–Si": 3.78}, "lowest_mixture_of_other_formulas": [{"formula": "SiP2", "space_group": "Pbam", "share_of_atoms": 0.48, "formation_energy_eV_per_atom": -0.158, "structure_is_from": "the Materials Project"}, {"formula": "Ca3Si2P4", "space_group": "P2_1/c", "share_of_atoms": 0.36, "formation_energy_eV_per_atom": -1.041, "structure_is_from": "the Materials Project"}, {"formula": "SiP", "space_group": "Cmc2_1", "share_of_atoms": 0.16, "formation_energy_eV_per_atom": -0.182, "structure_is_from": "the Materials Project"}], "energy_above_that_mixture_meV_per_atom": -10}, "notes_on_the_results": {"notes": ["Through its 8 P, Ca1 shares edges with 2 Ca, and corners with 2 Ca and 16 Si. Through its 8 P, Ca2 shares faces with 2 Ca, edges with 1 Ca and 3 Si, and corners with 3 Ca and 7 Si. Through its 3 to 4 P, each Si shares edges with 0 to 2 Ca, and corners with 3 to 4 Ca and 2 to 7 Si (Si–P–Si 103 to 108°).", "The relaxed crystal is itself among the listed phases, one from the Materials Project, and the Materials Project or the COD lists a sample in its space group.", "No moments survive from a start with parallel spins.", "The band gap is indirect, from Γ to the zone-boundary point k = (0.5, 0.5, −0.5). The least direct gap lies at a point near k = (0, 0, 0.4). Here k is in the reciprocal axes of the conventional cell."]}, "run_times": {"relaxation_and_ground_state": ["The learned potential PET-MAD, first guess at the structure, which DFT may not use (50 atoms): 10 s on 4 vCPUs (AMD EPYC).", "r²SCAN single point, 2 runs (50 atoms): 19 s (12 k-points, spin-polarised) and 21 s (40 k-points) on 16 vCPUs (AMD EPYC).", "r²SCAN relaxation (50 atoms, 12 k-points, 8 steps): 22 s on 16 vCPUs (AMD EPYC).", "r²SCAN single point with band energies, 3 runs (50 atoms, 12 k-points): from 23 s (bands at 28 k-points) to 53 s (bands at 79 k-points) on 16 vCPUs (AMD EPYC), summing to 1.9 min.", "Together these used 48 vCPU-minutes."]}}